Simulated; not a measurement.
{"formula": "Na4SmTm3Te8", "space_group": "R-3m", "property": "band gap", "method": {"name": "HSE06, without phonons or spin–orbit coupling, but for the values that name the coupling", "program": "our DFT code", "known_error": "In our tests on six semiconductors with 4f electrons in the core, HSE06's gap was narrower than the measured one, mostly an edge of absorption, by 0.35 eV on average and by up to 0.6."}, "notes": ["Whether the gap is direct is left open, since the calculated cell is nearly 4 copies of a smaller one, whose bands it folds together.", "Real 4f levels can lie within the gap, and absorb light below it.", "The remaining notes are on the crystal's structure and ground state.", "Sm and Tm are calculated as trivalent, with their 4f electrons held in the core, so those moments and levels are left out. Their PAW files are pslibrary's, regenerated with an added f projector that was set by agreement with VASP.", "Sm's empty 4f level may really lie below the conduction band, and narrow the gap. Tm's empty 4f level may really lie below the conduction band, and narrow the gap.", "The ground state's values with spin–orbit coupling are our DFT code's without it, plus the changes that VASP finds in r²SCAN, since our DFT code can't add it with our PAW files that hold 4f electrons in the core."], "caution": "The crystal's structure or ground state is in some doubt; see the notes after the results.", "structure": {"cell": {"a": 8.742, "c": 22.277}, "sites": [["Na", "3a", 0, 0, 0], ["Na", "9e", 0.5, 0, 0], ["Sm", "3b", 0, 0, 0.5], ["Tm", "9d", 0.5, 0, 0.5], ["Te", "6c", 0, 0, 0.2437], ["Te", "18h", 0.1633, 0.8367, 0.0883]], "relaxed_in": "r²SCAN+rVV10", "starting_structure": "a calculated one from the Alexandria database"}, "values": {"band_gap_eV": 1.78, "gap_type": null, "least_direct_gap_eV": null, "band_gap_with_spin_orbit_eV": 1.47}, "ground_state": {"method": "r²SCAN+rVV10", "program": "our DFT code", "energy_above_hull_meV_per_atom": 3, "band_gap_eV": 1.45, "band_gap_with_spin_orbit_eV": 1.14, "magnetic_order_without_4f_moments": "none"}, "notes_on_the_results": {"notes": ["The gap with spin–orbit coupling is HSE06's, less the 0.31 eV that the coupling takes from the gap in VASP's r²SCAN on this structure. That is only an estimate, and may be too wide, since VASP's band edges weren't searched for. The coupling can't be added in our DFT code, since our PAW files with 4f electrons in the core are only scalar-relativistic.", "The remaining notes are on the crystal's structure and ground state.", "The ground state's band edges weren't searched for again with spin–orbit coupling, so its gap with that may be too wide."]}, "run_times": {"this_property": ["Our DFT code, HSE06 single point with band energies (16 atoms, 3×3×3 k-mesh, bands at 2 k-points): 92 s on 16 vCPUs (AMD EPYC)."]}}